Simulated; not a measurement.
{"formula": "IrCu5Ga2", "space_group": "Pbam", "property": "optical response and colour of a metal", "method": {"name": "r²SCAN", "program": "dft", "known_error": "In our tests on 21 metals, its reflectance near 633 nm missed the measured one by 4 percentage points in the median, but by 19 to 28 in copper, TiN and AuAl₂, and in an earlier test by 38 in VN."}, "notes": ["The spectrum is that of independent particles, without local fields or spin–orbit coupling. The free electrons' damping isn't calculated, but taken as 0.1 eV. The transitions between bands are smeared by 0.1 eV, and their lifetimes, which would smooth peaks and dips, are left out.", "A reflectance is a flat surface's at normal incidence, and the colour is that of its mirror reflection in daylight. They and ε are means over polarisations. The film is free-standing and has that mean ε, and the sunlight is AM1.5G. The sphere is far smaller than the wavelength, and a value for a range is a mean over photon energy.", "r²SCAN puts the filled d bands of Cu too high, so any transitions from them begin too low, in a true metal by some tenths of an eV.", "The lowest plasmon is taken as the first energy at which ε₁ rises through zero with an ε₂ under 2, or under 5 if that zero is sharp. The strongest peak of energy loss can lie far higher. Over 8 eV ε₁ often grazes zero, so the plasmon can be many eV wide, and another zero could have counted. Its energy hasn't been tested against measurement."], "values": {"unscreened_plasma_energy_of_free_electrons_eV": 4.54, "least_unscreened_plasma_energy_over_polarisations_eV": 3.88, "polarisation_of_plasmon_and_onset": "along c", "lowest_plasmon_eV": 17.12, "interband_onset_eV": null, "reflectance_percent": {"450 nm": 53, "550 nm": 60, "633 nm": 63, "650 nm": 64}, "permittivity_at_633_nm": {"ε1": -8.4, "ε2": 19}, "interband_ε2": {"0.5 eV": 70, "0.75 eV": 64, "1 eV": 47, "1.25 eV": 46, "1.5 eV": 31, "2 eV": 18, "3 eV": 13, "5 eV": 8.5}, "plasmonic_quality_−ε1/ε2_at_633_nm": 0.44, "colour_CIELAB": {"L*": 82, "a*": 0, "b*": 6, "C*": 6}, "sunlight_absorbed_by_an_opaque_piece_percent": 34, "daylight_through_a_10_nm_film_percent": 25, "width_of_hyperbolic_range_eV": 0.0, "absorption_of_a_small_sphere_in_water_um2_per_um3": {"400 to 700 nm": 17, "700 to 1350 nm": 3.7}, "mean_interband_ε2_from_800_to_2500_nm": 52}, "structure": {"cell": {"a": 5.2, "b": 10.369, "c": 3.717}, "sites": [["Ir", "2a", 0, 0, 0], ["Cu", "2c", 0, 0.5, 0], ["Cu", "4g", 0.0125, 0.2566, 0], ["Cu", "4h", 0.2382, 0.6332, 0.5], ["Ga", "4h", 0.237, 0.8794, 0.5]], "relaxed_in": "r²SCAN", "starting_structure": "a calculated one from the Alexandria database"}, "ground_state": {"method": "r²SCAN", "program": "dft", "energy_above_hull_meV_per_atom": 43, "magnetic_order": "none"}, "notes_on_the_results": {"notes": ["The free electrons' plasma energy is 4.54 eV (3.9 along a, 4.1 along b and 5.5 along c). The plasmon is given for light polarised along c, where the crystal conducts best. That polarisation's ε₁ first rises through zero at 4.51 eV, but with an ε₂ of 7.1 that is too damped to count as a plasmon. The lowest zero that is sharp, or has little loss, is the plasmon at 17.12 eV.", "For light polarised along c, the ε₂ of the transitions between bands is already over 1 at 0.3 eV, the lowest energy that is looked at, so no onset is given. A clear window, in which it stays under 1 just above the plasmon, is looked for only where the plasmon lies under 5 eV.", "At 633 nm, by axis, ε is −4.8 + 22i along a, −6.7 + 18i along b and −14 + 17i along c. Depending on the polarisation, it reflects 59% along a, 60% along b and 70% along c, a contrast of 10 points by the unrounded values.", "The absorption of a small sphere of it in water has no strong, clear peak between 0.5 and 5 eV, but rises to 54 μm² per μm³ by 5 eV. The sphere's plasmon needs ε₁ near −3.5 and a small ε₂.", "From 4.25 eV to 4.51 eV, ε₁ is negative for one polarisation and positive for another, and that is the widest of several such stretches. But to count as hyperbolic it has to be larger in size than ε₂ in both, and no such range is 0.05 eV wide. Within that stretch it comes nearest at 4.37 eV, where ε is 0.57 + 7.2i along a, −0.34 + 7.7i along b and −0.56 + 6.9i along c."]}, "run_times": {"this_property": ["r²SCAN single point with independent-particle optics (16 atoms, 288 k-points, 144-point k-mesh for the optics, 214 bands, k·p interpolation between the k-points): 3.1 min on 4 vCPUs (Intel Xeon)."]}}